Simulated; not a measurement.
{"formula": "BiNbO4", "space_group": "P-1", "property": "surface energy and band edges", "of": {"face": "(0 0 1)", "termination": "O, with Bi at 1.41 Å beneath it as cut"}, "method": {"name": "r²SCAN on a slab, with HSE06 for the band edges that are marked so", "program": "dft", "known_error": "In our tests on ten faces, ionisation energies were on average 0.4 eV off in HSE06 and 0.8 in r²SCAN, and up to 1.1 and 1.7 too low (MgO), and seven faces' affinities 0.3 and 0.4 eV off on average, and up to 0.9 and 1.2; the surface energy is untested."}, "notes": ["The cut isn't flat, but goes round some atoms.", "The cut breaks 4.7 Bi–O (2.57 Å) and 4.7 Nb–O (2.21 Å) bonds per nm², besides 9.4 Bi–O (2.75 to 2.78 Å) contacts, for the two new faces together.", "The slab is bare and stoichiometric. A learned potential (PET-OMat) chose its cut and starting positions, from which r²SCAN relaxed it, with its middle held. A reconstruction may have been missed.", "The remaining notes are on the crystal's structure and ground state.", "A real form can lie above another if it is made at high pressure or temperature. DFT can also misrank two forms, as r²SCAN puts rutile above anatase, and hcp Co above bcc.", "With spin–orbit coupling a gap in r²SCAN is usually too narrow, so it needn't be nearer the real one than the gap without."], "caution": "The crystal's structure or ground state is in some doubt; see the notes after the results.", "structure": {"cell": {"a": 5.543, "b": 7.651, "c": 7.973, "alpha": 77.79, "beta": 89.74, "gamma": 92.86}, "sites": [["Bi", "2i", 0.2169, 0.1667, 0.1264], ["Bi", "2i", 0.2651, 0.1219, 0.6282], ["Nb", "2i", 0.255, 0.6747, 0.1779], ["Nb", "2i", 0.2768, 0.6554, 0.6783], ["O", "2i", 0.0386, 0.8442, 0.6472], ["O", "2i", 0.0626, 0.4534, 0.7177], ["O", "2i", 0.0586, 0.894, 0.1765], ["O", "2i", 0.2011, 0.6704, 0.9515], ["O", "2i", 0.3434, 0.6808, 0.4472], ["O", "2i", 0.4209, 0.448, 0.2286], ["O", "2i", 0.4599, 0.1701, 0.8612], ["O", "2i", 0.4943, 0.104, 0.3219]], "relaxed_in": "r²SCAN", "starting_structure": "a measured one from the Crystallography Open Database", "slab": {"atoms": 72, "thickness_A": 23.4, "surface_cell": {"a": 5.54, "b": 7.65, "gamma": 92.9}}}, "values": {"surface_energy_J_per_m2": 0.63, "ionisation_energy_eV": 7.0, "electron_affinity_eV": 3.95, "ionisation_energy_hse06_eV": 7.51, "electron_affinity_hse06_eV": 3.67, "gap_at_face_eV": 3.05, "tensile_surface_stress_averaged_over_directions_N_per_m": 1.0, "outer_atoms_move_out_from_slab_middle_A": {"O": 0.05}}, "ground_state": {"method": "r²SCAN", "program": "dft", "energy_above_hull_meV_per_atom": 8, "magnetic_order": "none"}, "notes_on_the_results": {"notes": ["The values leave out spin–orbit coupling, which takes the crystal's gap from 3.05 to 2.94 eV, and can move both band edges.", "Another cut of this face gives 0.61 J/m².", "The remaining notes are on the crystal's structure and ground state.", "The crystal lies 8 meV per atom above another structure of this formula, a measured one (COD 1532718) in space group Pnna.", "Without spin–orbit coupling, a wide gap in r²SCAN of an oxide of Bi is typically within about 10% of the measured edge of absorption."]}, "run_times": {"this_property": ["The learned potential PET-OMat, first guess at the structure, which DFT may not use (24 atoms): 14 s on 4 vCPUs (Intel Xeon).", "The learned potential PET-OMat, screening and relaxations of candidate slabs, 4 runs: from 2.9 min (at most 128 atoms, 1 face) to 9.9 min (at most 128 atoms, 16 faces) on 16 vCPUs (AMD EPYC), summing to 22 min.", "r²SCAN relaxation in a fixed cell, 10 runs (cell with vacuum): from 20 s (48 atoms, 9 k-points, 9 steps) to 52 s (72 atoms, 9 k-points, 10 steps) on 16 vCPUs (AMD EPYC), summing to 5.7 min.", "r²SCAN single point, 18 runs: from 8 s (24 atoms, 48 k-points) to 30 s (72 atoms, 12 k-points, cell with vacuum) on 16 vCPUs (AMD EPYC), summing to 5.2 min.", "r²SCAN single point with band energies, 5 runs (72 atoms, 12 k-points, cell with vacuum): from 51 s (bands at 22 k-points) to 79 s (bands at 29 k-points) on 16 vCPUs (AMD EPYC), summing to 5.3 min.", "r²SCAN single point with band energies, 2 runs (24 atoms, bands at 1 k-point): 12 s (18 k-points) and 14 s (24 k-points) on 4 vCPUs (AMD EPYC).", "HSE06 single point with band energies (24 atoms, 18 k-points, bands at 1 k-point): 31 s on 16 vCPUs (AMD EPYC).", "HSE06 single point, 5 runs (48 atoms, 6 k-points, cell with vacuum): 14 to 20 min each on 16 vCPUs (AMD EPYC), summing to 83 min.", "Together these used 32 vCPU-hours.", "These runs were for 5 cuts of its faces together."]}}